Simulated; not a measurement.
{"formula": "GeVF5", "space_group": "C2/c", "property": "electronic permittivity and Born charges", "method": {"name": "HSE06 perturbation theory, with the ions held, on the structure from r²SCAN+U (U = 1 eV on V), in its magnetic order", "program": "dft", "known_error": "In our tests of HSE06 on 15 magnetic insulators, beside four in which it gave no value or didn't finish, the electronic permittivity was typically 6% from the measured one, and no crystal's mean error was much over 10%, except in two compounds of Eu, whose values were 20 and 51% too high."}, "notes": ["The indices and the reflectance, at normal incidence, hold well below the gap and above the vibrations, and the polarisability is by Clausius and Mossotti's relation. A single permittivity is a mean over directions, and the single index and the reflectance follow from the mean electronic permittivity. The principal indices are listed lowest first, and the birefringence is their spread.", "Tensors have x along a and y in the plane of a and b, and a Born tensor is that of the atom at its site's listed position, with a row for each direction of the field. An element's sites are numbered in the structure's order.", "The structure's stability wasn't tested in HSE06.", "The remaining notes are on the crystal's structure and ground state.", "In our tests on five chlorides and bromides, the gap in r²SCAN with a U was up to 1.5 eV too narrow. We have tested no fluoride, whose gap may be several eV too narrow.", "r²SCAN+U can choose the wrong magnetic order, or give one to a crystal that really has none."], "caution": "Some of these results are doubtful; see the notes after them.", "structure": {"cell": {"a": 7.805, "b": 7.132, "c": 7.359, "beta": 105.58}, "sites": [["Ge", "4e", 0, 0.4525, 0.25], ["V", "4a", 0, 0, 0], ["F", "4e", 0, 0.9135, 0.25], ["F", "8f", 0.0716, 0.2586, 0.1087], ["F", "8f", 0.2417, 0.0687, 0.5486]], "relaxed_in": "r²SCAN+U (U = 1 eV on V)", "starting_structure": "a calculated one from the Alexandria database"}, "values": {"electronic_permittivity": 2.67, "refractive_index": 1.63, "principal_refractive_indices": [1.58, 1.625, 1.694], "birefringence": 0.114, "reflectance_below_the_gap": 0.058, "electronic_polarisability_Å3_per_formula_unit": 8.42, "electronic_permittivity_tensor": [[2.76, 0, 0.11], [0, 2.5, 0], [0.11, 0, 2.75]], "born_charges_e": [{"site": "Ge", "mean": 2.87, "tensor": [[3.04, 0, 0.9], [0, 2.64, 0], [0.56, 0, 2.92]]}, {"site": "V", "mean": 3.72, "tensor": [[4.09, -0.61, -0.15], [-0.15, 3.28, 0.01], [0.44, -0.22, 3.81]]}, {"site": "F1", "mean": -1.26, "tensor": [[-0.74, 0, 0.48], [0, -0.77, 0], [0.42, 0, -2.26]]}, {"site": "F2", "mean": -1.25, "tensor": [[-0.67, 0.44, 0.26], [0.27, -1.96, -0.69], [0.24, -0.94, -1.11]]}, {"site": "F3", "mean": -1.42, "tensor": [[-2.53, -0.2, -0.88], [-0.23, -0.62, -0.1], [-0.95, -0.05, -1.12]]}]}, "ground_state": {"method": "r²SCAN+U", "program": "dft", "energy_above_hull_meV_per_atom": 35, "magnetic_order": "ferromagnetic", "kind_of_order_is_decided_in_this_method": false}, "notes_on_the_results": {"notes": ["Where the gap without exact exchange is narrow or closed, as it is here, HSE06's electronic permittivity can be far off.", "The remaining notes are on the crystal's structure and ground state.", "The magnetic order is undecided, since the lowest states are too close to rank with confidence.", "The gap depends on the order: in r²SCAN+U and on the same k-points, another state, with opposed spins and no net moment, has a gap that is 0.10 eV wider."]}, "run_times": {"this_property": ["HSE06 single point (14 atoms, 45 k-points, spin-polarised): 3.5 min on 16 vCPUs (AMD EPYC).", "HSE06 DFPT permittivity and Born charges with their ground state (14 atoms, 45 k-points, further k-points of its own for the field's response, spin-polarised): 3.0 min on 32 vCPUs (AMD EPYC).", "Together these used 2.5 vCPU-hours."]}}